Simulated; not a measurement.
{"formula": "Sc4PdGa12", "space_group": "Im-3m", "property": "optical response and colour of a metal", "method": {"name": "r²SCAN", "program": "dft", "known_error": "In our tests on 21 metals, its reflectance near 633 nm missed the measured one by 4 percentage points in the median, but by 19 to 28 in copper, TiN and AuAl₂, and in an earlier test by 38 in VN."}, "notes": ["The spectrum is that of independent particles, without local fields or spin–orbit coupling. The free electrons' damping isn't calculated, but taken as 0.1 eV. The transitions between bands are smeared by 0.1 eV, and their lifetimes, which would smooth peaks and dips, are left out.", "A reflectance is a flat surface's at normal incidence, and the colour is that of its mirror reflection in daylight. They and ε are means over polarisations. The film is free-standing and has that mean ε, and the sunlight is AM1.5G. The sphere is far smaller than the wavelength, and a value for a range is a mean over photon energy.", "The lowest plasmon is taken as the first energy at which ε₁ rises through zero with an ε₂ under 2, or under 5 if that zero is sharp. The strongest peak of energy loss can lie far higher. Over 8 eV ε₁ often grazes zero, so the plasmon can be many eV wide, and another zero could have counted. Its energy hasn't been tested against measurement."], "values": {"unscreened_plasma_energy_of_free_electrons_eV": 3.46, "lowest_plasmon_eV": 14.64, "interband_onset_eV": null, "reflectance_percent": {"450 nm": 60, "550 nm": 59, "633 nm": 61, "650 nm": 61}, "permittivity_at_633_nm": {"ε1": -4.0, "ε2": 26}, "interband_ε2": {"0.5 eV": 110, "0.75 eV": 66, "1 eV": 61, "1.25 eV": 49, "1.5 eV": 35, "2 eV": 25, "3 eV": 18, "5 eV": 9.9}, "plasmonic_quality_−ε1/ε2_at_633_nm": 0.16, "colour_CIELAB": {"L*": 81, "a*": 2, "b*": -1, "C*": 2}, "sunlight_absorbed_by_an_opaque_piece_percent": 35, "daylight_through_a_10_nm_film_percent": 18, "absorption_of_a_small_sphere_in_water_um2_per_um3": {"400 to 700 nm": 12, "700 to 1350 nm": 3.6}, "mean_interband_ε2_from_800_to_2500_nm": 59}, "structure": {"cell": {"a": 8.329}, "sites": [["Sc", "8c", 0.25, 0.25, 0.25], ["Pd", "2a", 0, 0, 0], ["Ga", "12d", 0.25, 0, 0.5], ["Ga", "12e", 0.2963, 0, 0]], "relaxed_in": "r²SCAN", "starting_structure": "a calculated one from the Alexandria database"}, "ground_state": {"method": "r²SCAN", "program": "dft", "energy_above_hull_meV_per_atom": 3, "magnetic_order": "none"}, "notes_on_the_results": {"notes": ["With the transitions between bands, the lowest plasmon lies at 14.64 eV, where the mean ε₁ rises through zero and ε₂, with the free electrons' part, is 0.17.", "The mean ε₂ of the transitions between bands is already over 1 at 0.3 eV, the lowest energy that is looked at, so no onset is given. A clear window, in which it stays under 1 just above the plasmon, is looked for only where the plasmon lies under 5 eV.", "The absorption of a small sphere of it in water has no strong, clear peak between 0.5 and 5 eV, but rises to 49 μm² per μm³ by 5 eV. The sphere's plasmon needs ε₁ near −3.5 and a small ε₂."]}, "run_times": {"this_property": ["r²SCAN single point with independent-particle optics (17 atoms, 6×6×6 k-mesh, 221 bands, k·p interpolation between the k-points): 1.8 min on 4 vCPUs (AMD EPYC)."]}}